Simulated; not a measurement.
{"formula": "C18H14Br4", "space_group": "P-1", "property": "relaxed structure and formation energy", "method": {"name": "r²SCAN+rVV10", "program": "dft", "known_error": "On molecular and organic crystals with hydrogen in our tests, none with a Hubbard U, it put 14 formation energies 0.1 eV per atom below their measured enthalpies, and made volumes 5% too small, on average. Its competing phases and elements may have used any of our builds. Put on one zero, their energies agreed within 0.13 meV per atom in nine of ten, but about one magnetic run in fifty ended in another state."}, "notes": ["The hull is built from a list of measured and predicted phases of these elements, in the same method. Most of those were relaxed by a learned potential and then loosely by DFT, which in a few left the potential's cell as it was.", "The formation energy leaves out zero-point energy, which matters with so much hydrogen.", "The cohesive energy is relative to free atoms, and not to free molecules.", "An organic compound can lie far above the hull and still keep, since its bonds change only over high barriers.", "The groups are judged by their atoms' distances, and leave out bonds to metals.", "A label such as C1 counts that element's sites, in the structure's order.", "The formation energy is relative to graphite, H₂ molecules and solid Br₂.", "Our list of phases has no other structure of this formula, so none was compared.", "In a crystal of molecules, the gap in r²SCAN+rVV10 was typically 35 to 45% narrower than by G₀W₀ in our tests."], "values": {"formation_energy_eV_per_atom": 0.078, "energy_above_hull_meV_per_atom": 226, "cohesive_energy_eV_per_atom": 4.85, "band_gap_eV": 3.87, "gap_is_direct": false, "least_direct_gap_eV": 3.9, "density_g_per_cm3": 2.2, "volume_Å3_per_atom": 11.52, "magnetic_order": "none", "covalent_groups_of_non_metals_per_formula_unit": {"C18H14Br4": 1}, "dimensions_of_bonding": 0, "is_polar": false, "nearest_neighbours_Å": {"C–H": 1.08, "C–C": 1.39, "C–Br": 1.94}, "neighbours": {"C1 and C18": "2 H at 1.08 Å (115° apart) and 2 C at 1.48 to 1.53 Å (C–C–C 60 to 61°)", "C2 and C14": "2 C at 1.48 to 1.53 Å (61° apart) and 2 Br at 1.94 Å", "C3 and C9": "4 C at 1.51 to 1.53 Å", "C4, C5, C6, C8, C10, C12, C13, C15, C16 and C17": "1 H at 1.08 to 1.09 Å and 2 C at 1.39 to 1.40 Å (C–C–C 120 to 121°)", "C7 and C11": "3 C at 1.39 to 1.51 Å", "H1, H2, H3, H4, H5, H6, H7, H8, H9, H10, H11, H12, H13 and H14": "1 C at 1.08 to 1.09 Å", "Br1, Br2, Br3 and Br4": "1 C at 1.94 Å"}, "lowest_mixture_of_other_formulas": [{"formula": "C", "share_of_atoms": 0.431}, {"formula": "CH4", "space_group": "I-43m", "share_of_atoms": 0.347, "formation_energy_eV_per_atom": -0.258, "structure_is_from": "the Materials Project"}, {"formula": "HBr", "space_group": "Cmc2_1", "share_of_atoms": 0.222, "formation_energy_eV_per_atom": -0.264, "structure_is_from": "the Materials Project"}], "energy_above_that_mixture_meV_per_atom": 226}, "structure": {"cell": {"a": 8.222, "b": 9.382, "c": 11.055, "alpha": 86.99, "beta": 85.08, "gamma": 77.71}, "sites": [["C", "2i", 0.0267, 0.0721, 0.2855], ["C", "2i", 0.0665, 0.774, 0.7105], ["C", "2i", 0.1204, 0.1937, 0.2992], ["C", "2i", 0.1382, 0.5172, 0.1751], ["C", "2i", 0.1595, 0.3205, 0.4899], ["C", "2i", 0.1499, 0.6604, 0.1917], ["C", "2i", 0.1807, 0.1937, 0.4244], ["C", "2i", 0.2146, 0.3134, 0.6058], ["C", "2i", 0.2447, 0.2444, 0.2043], ["C", "2i", 0.263, 0.062, 0.4754], ["C", "2i", 0.2567, 0.4008, 0.219], ["C", "2i", 0.2952, 0.1809, 0.6565], ["C", "2i", 0.2801, 0.6891, 0.2524], ["C", "2i", 0.3012, 0.1828, 0.0791], ["C", "2i", 0.3208, 0.0554, 0.5904], ["C", "2i", 0.3863, 0.4308, 0.28], ["C", "2i", 0.3983, 0.5738, 0.2969], ["C", "2i", 0.4088, 0.1347, 0.1804], ["H", "2i", 0.014, 0.0018, 0.3652], ["H", "2i", 0.0347, 0.02, 0.1997], ["H", "2i", 0.0374, 0.4964, 0.1263], ["H", "2i", 0.0571, 0.7493, 0.1563], ["H", "2i", 0.0983, 0.4242, 0.4507], ["H", "2i", 0.1935, 0.4116, 0.6574], ["H", "2i", 0.2809, 0.9627, 0.4257], ["H", "2i", 0.2904, 0.8009, 0.2637], ["H", "2i", 0.3361, 0.1764, 0.7475], ["H", "2i", 0.3841, 0.9513, 0.6278], ["H", "2i", 0.4125, 0.0246, 0.2167], ["H", "2i", 0.4785, 0.342, 0.3157], ["H", "2i", 0.5005, 0.5946, 0.3445], ["H", "2i", 0.4744, 0.8289, 0.8221], ["Br", "2i", 0.1631, 0.6941, 0.8594], ["Br", "2i", 0.2139, 0.7061, 0.5697], ["Br", "2i", 0.2126, 0.0382, 1.0013], ["Br", "2i", 0.3805, 0.3119, 0.9563]], "relaxed_in": "r²SCAN+rVV10", "before_relaxation": {"source": "a measured one from the Crystallography Open Database", "space_group": "P-1", "cell": {"a": 8.432, "b": 9.586, "c": 11.187, "alpha": 87.19, "beta": 85.51, "gamma": 78.87}, "sites": [["C", "2i", 0.0324, 0.0737, 0.2799], ["C", "2i", 0.0575, 0.7768, 0.7154], ["C", "2i", 0.1236, 0.1957, 0.2965], ["C", "2i", 0.1488, 0.5127, 0.181], ["C", "2i", 0.1551, 0.3225, 0.4869], ["C", "2i", 0.1605, 0.6513, 0.199], ["C", "2i", 0.1794, 0.1965, 0.4221], ["C", "2i", 0.2074, 0.3173, 0.6002], ["C", "2i", 0.2471, 0.245, 0.2044], ["C", "2i", 0.2605, 0.0717, 0.4743], ["C", "2i", 0.2618, 0.397, 0.22], ["C", "2i", 0.2894, 0.1929, 0.6495], ["C", "2i", 0.289, 0.6768, 0.2574], ["C", "2i", 0.2995, 0.1866, 0.079], ["C", "2i", 0.3143, 0.071, 0.587], ["C", "2i", 0.3895, 0.4279, 0.2799], ["C", "2i", 0.4008, 0.5677, 0.2991], ["C", "2i", 0.4039, 0.1373, 0.1794], ["H", "2i", 0.0155, 0.0115, 0.3476], ["H", "2i", 0.0516, 0.0285, 0.204], ["H", "2i", 0.0602, 0.4946, 0.139], ["H", "2i", 0.0826, 0.7289, 0.1686], ["H", "2i", 0.1066, 0.4106, 0.4487], ["H", "2i", 0.181, 0.4011, 0.647], ["H", "2i", 0.2742, 0.9847, 0.4322], ["H", "2i", 0.2994, 0.7728, 0.2705], ["H", "2i", 0.3286, 0.1898, 0.728], ["H", "2i", 0.3758, 0.9847, 0.6198], ["H", "2i", 0.4072, 0.0415, 0.21], ["H", "2i", 0.4722, 0.3513, 0.3056], ["H", "2i", 0.4855, 0.5875, 0.3445], ["H", "2i", 0.4951, 0.8303, 0.822], ["Br", "2i", 0.1492, 0.6979, 0.8621], ["Br", "2i", 0.2041, 0.7169, 0.5797], ["Br", "2i", 0.2108, 0.0487, 0.9991], ["Br", "2i", 0.3771, 0.3142, 0.9601]]}}, "measured": ["Measured at an unlisted temperature: a = 8.432 Å, b = 9.586 Å, c = 11.187 Å, α = 87.19°, β = 85.51° and γ = 78.87° (Lam et al., Acta Crystallographica C, 1997; COD 2006039). The relaxed volume is 6.2% smaller. In the measured cell, the relaxed fractional coordinates put every atom but H within 0.17 Å of its measured place, and every H within 0.33 Å. A measured place of H is often rough, above all where it was found with X-rays, which hardly see H and put it too near the atom that it is bonded to."], "notes_on_the_results": {"notes": ["DFT reaches this structure both by itself and after a learned potential has taken the relaxation's first steps. No distortion of lower symmetry was looked for, except any that an order of spins or orbitals brings, so the crystal may be unstable against one.", "Its volume ends 6% smaller than in the measured structure from which it began. The calculation leaves out thermal and zero-point expansion.", "The strongest bonds, judged by their lengths, form separate C₁₈H₁₄Br₄ groups, and the shortest contact between those is H–H at 2.17 Å. Between atoms other than H it is C–C at 3.39 Å.", "No moments survive from a start with parallel spins.", "The band gap is indirect, from a point near k = (−0.22, 0.17, 0.17) to Γ. At their nearest, the two edges' k-points lie 0.25 Å⁻¹ apart. The least direct gap lies at a point near k = (0.5, 0.13, −0.12). Here k is in the reciprocal axes of the conventional cell."]}, "run_times": {"relaxation_and_ground_state": ["The learned potential PET-MAD, first guess at the structure, which DFT may not use (72 atoms): 34 s on 4 vCPUs (Intel Xeon).", "r²SCAN+rVV10 single point, 2 runs (72 atoms, 12 k-points, spin-polarised): 27 to 28 s each on 16 vCPUs (Intel Xeon).", "r²SCAN+rVV10 relaxation, 4 runs (72 atoms): from 22 s (8 k-points, 7 steps) to 60 s (60 k-points, 2 steps) on 16 vCPUs (Intel Xeon), summing to 2.7 min.", "r²SCAN+rVV10 single point with band energies, 2 runs (72 atoms, 12 k-points): 40 s (bands at 83 k-points) and 40 s (bands at 39 k-points) on 16 vCPUs (Intel Xeon).", "Together these used 81 vCPU-minutes."]}}